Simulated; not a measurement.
{"formula": "C18H18O4S2", "space_group": "C2", "property": "electric field gradients and quadrupole couplings", "method": {"name": "r²SCAN+rVV10", "program": "dft", "known_error": "In our tests on 74 crystals, 83 quadrupole couplings of various elements lay typically 10% from the measured ones, and within 25% four times in five, though small ones can be far off."}, "notes": ["The gradients are for atoms at rest. Vzz is the tensor's principal value of largest size. A coupling is the size of eQVzz/h, for the isotope's tabulated quadrupole moment Q (Stone, IAEA, INDC(NDS)-0833, 2021). A site's number counts its element's sites in the structure's order.", "Our tests had no ²H. Where water or a CH₃, NH₃ or NH₄ group turns, a measured coupling is an average, and can be far smaller.", "The remaining notes are on the crystal's structure and ground state.", "In a crystal of molecules, the gap in r²SCAN+rVV10 was typically 35 to 45% narrower than by G₀W₀ in our tests."], "caution": "Some of these results are doubtful; see the notes after them.", "values": {"sites": {"C1": {"Vzz_1e21_V_per_m2": 2.94, "asymmetry": 0.05}, "C2": {"Vzz_1e21_V_per_m2": 2.19, "asymmetry": 0.52}, "C3": {"Vzz_1e21_V_per_m2": 3.4, "asymmetry": 0.22}, "C4": {"Vzz_1e21_V_per_m2": 3.44, "asymmetry": 0.13}, "C5": {"Vzz_1e21_V_per_m2": 5.0, "asymmetry": 0.05}, "C6": {"Vzz_1e21_V_per_m2": 1.32, "asymmetry": 0.9}, "C7": {"Vzz_1e21_V_per_m2": -3.24, "asymmetry": 0.91}, "C8": {"Vzz_1e21_V_per_m2": 2.35, "asymmetry": 0.36}, "C9": {"Vzz_1e21_V_per_m2": -2.51, "asymmetry": 0.62}, "H1": {"Vzz_1e21_V_per_m2": 2.77, "asymmetry": 0.06, "isotope": "2H", "quadrupole_coupling_size_MHz": 0.191, "highest_NQR_line_MHz": 0.146}, "H2": {"Vzz_1e21_V_per_m2": 2.85, "asymmetry": 0.05, "isotope": "2H", "quadrupole_coupling_size_MHz": 0.197, "highest_NQR_line_MHz": 0.15}, "H3": {"Vzz_1e21_V_per_m2": 2.71, "asymmetry": 0.02, "isotope": "2H", "quadrupole_coupling_size_MHz": 0.187, "highest_NQR_line_MHz": 0.141}, "H4": {"Vzz_1e21_V_per_m2": 2.63, "asymmetry": 0.03, "isotope": "2H", "quadrupole_coupling_size_MHz": 0.182, "highest_NQR_line_MHz": 0.138}, "H5": {"Vzz_1e21_V_per_m2": 2.9, "asymmetry": 0.05, "isotope": "2H", "quadrupole_coupling_size_MHz": 0.2, "highest_NQR_line_MHz": 0.153}, "H6": {"Vzz_1e21_V_per_m2": 2.81, "asymmetry": 0.09, "isotope": "2H", "quadrupole_coupling_size_MHz": 0.194, "highest_NQR_line_MHz": 0.15}, "H7": {"Vzz_1e21_V_per_m2": 2.73, "asymmetry": 0.08, "isotope": "2H", "quadrupole_coupling_size_MHz": 0.189, "highest_NQR_line_MHz": 0.145}, "H8": {"Vzz_1e21_V_per_m2": 2.74, "asymmetry": 0.09, "isotope": "2H", "quadrupole_coupling_size_MHz": 0.189, "highest_NQR_line_MHz": 0.146}, "H9": {"Vzz_1e21_V_per_m2": 2.9, "asymmetry": 0.09, "isotope": "2H", "quadrupole_coupling_size_MHz": 0.2, "highest_NQR_line_MHz": 0.155}, "O1": {"Vzz_1e21_V_per_m2": 15.8, "asymmetry": 0.37, "Vzz_axis": "at 34° to its shortest bond (to C)", "isotope": "17O", "quadrupole_coupling_size_MHz": 9.79, "highest_NQR_line_MHz": 2.86}, "O2": {"Vzz_1e21_V_per_m2": -14.3, "asymmetry": 0.05, "Vzz_axis": "at 89° to its shortest bond (to C)", "isotope": "17O", "quadrupole_coupling_size_MHz": 8.88, "highest_NQR_line_MHz": 2.66}, "S": {"Vzz_1e21_V_per_m2": -21.7, "asymmetry": 0.84, "isotope": "33S", "quadrupole_coupling_size_MHz": 36.5, "highest_NQR_line_MHz": 20.3}}}, "structure": {"cell": {"a": 14.954, "b": 5.077, "c": 12.361, "beta": 121.04}, "sites": [["C", "4c", 0.0437, 0, 0.2656], ["C", "4c", 0.0586, 0.2591, 0.5274], ["C", "4c", 0.0747, 0.1845, 0.2091], ["C", "4c", 0.1171, 0.8212, 0.3498], ["C", "4c", 0.1496, 0.7259, 0.0189], ["C", "4c", 0.1776, 0.1947, 0.2355], ["C", "4c", 0.2063, 0.3886, 0.1701], ["C", "4c", 0.2195, 0.827, 0.3777], ["C", "4c", 0.2473, 0.5138, 0.6778], ["H", "4c", 0.0362, 0.9943, 0.7555], ["H", "4c", 0.0194, 0.3255, 0.1425], ["H", "4c", 0.0758, 0.2831, 0.4523], ["H", "4c", 0.0904, 0.07, 0.5738], ["H", "4c", 0.0947, 0.6753, 0.3954], ["H", "4c", 0.0838, 0.8606, 0.9763], ["H", "4c", 0.156, 0.6237, 0.9456], ["H", "4c", 0.2223, 0.8293, 0.0812], ["H", "4c", 0.227, 0.182, 0.5571], ["O", "4c", 0.1265, 0.5412, 0.0894], ["O", "4c", 0.2065, 0.908, 0.8144], ["S", "4c", 0.1173, 0.5234, 0.642]], "relaxed_in": "r²SCAN+rVV10", "starting_structure": "a measured one from the Crystallography Open Database"}, "ground_state": {"method": "r²SCAN+rVV10", "program": "dft", "energy_above_hull_meV_per_atom": 179, "magnetic_order": "none"}, "notes_on_the_results": {"notes": ["By Löwdin's projections, O1's p orbital along the axis of Vzz holds 1.27 electrons, and the two across it 1.71 each on average; O2's p orbital along the axis of Vzz holds 1.80 electrons, and the two across it 1.48 each on average. These counts move charge from anions to cations, so they compare only between sites with like neighbours, and to about 0.03 electron. In our tests such counts followed large changes of a gradient, but not always those of about 10%.", "Where the asymmetry is near 1, Vzz's sign and axis say little.", "The remaining notes are on the crystal's structure and ground state.", "Its volume ends 8% smaller than in the measured structure from which it began. The calculation leaves out thermal and zero-point expansion."]}, "run_times": {"this_property": ["r²SCAN+rVV10 single point with electric field gradients (42 atoms, 108 k-points): 25 s on 16 vCPUs (AMD EPYC).", "r²SCAN+rVV10 single point (42 atoms, 108 k-points): 30 s on 16 vCPUs (AMD EPYC).", "Together these used 15 vCPU-minutes."]}}